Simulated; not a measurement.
{"formula": "La8Co3Ru", "space_group": "Cm", "property": "orbital make-up of the electronic states", "method": {"name": "r²SCAN, with Löwdin's projections of the states", "program": "our DFT code", "known_error": "In our tests on 61 crystals, our DFT code and VASP agreed within 0.05 eV on a centre and 1 point on a share nine times in ten, but another choice of orbitals often changes a share by 10 to 60% of itself, and typically moves a centre by 0.1 eV, or by 0.3 for an early metal's d and 0.7 for a metal's p."}, "notes": ["Our DFT code projects the states on free atoms' orbitals, made orthogonal by Löwdin's method, and our own script averages over energy, so counts and shares are approximate.", "A shell's centre is the mean energy of the middle 80% of its filled states, over all its element's atoms, and its marks are the means around their 10% and 90% points. Its count includes its share of the bonds, so a formally empty shell has one too.", "Energies are from the Fermi level, and states are counted down to −12 eV, or −17 for La 5d. A shell may have gaps between its marks, so its centre is a mean and needn't be a level. Weight in a distant band can pull a mark far out, and the centre too.", "Densities of states are of both spins, and are converged to about 5%, except beside narrow peaks and in dips. Those at the Fermi level are averaged over about 0.1 eV, so beside a steep edge they take in its tail.", "The rest of the states lies in shells that aren't named, such as most elements' outer s, or in no orbital, as between the atoms. Most metals' empty p shells aren't projected on, so their neighbours' counts and shares take in part of that weight.", "The d shell of La is wide enough to take in part of the neighbours' states, so its weight in the filled states and at the Fermi level can be too high.", "The f shell of La is empty in the free atom, so its count is mixed in from other states, and its weight in the filled states and at the Fermi level depends much on the projection.", "The remaining notes are on the crystal's structure and ground state.", "r²SCAN puts the magnetic metals Cr, Fe and Co too low in energy beside many of their compounds, so one that has been made can seem unstable, most of all where that element is among its competing phases."], "structure": {"cell": {"a": 16.787, "b": 5.504, "c": 9.004, "beta": 108.14}, "sites": [["La", "2a", 0, 0, 0], ["La", "2a", 0.1021, 0, 0.6681], ["La", "2a", 0.204, 0, 0.3554], ["La", "2a", 0.3084, 0, 0.0256], ["La", "2a", 0.4244, 0, 0.6754], ["La", "2a", 0.5336, 0, 0.3197], ["La", "2a", 0.7692, 0, 0.7073], ["La", "2a", 0.879, 0, 0.3348], ["Co", "2a", 0.0519, 0, 0.3133], ["Co", "2a", 0.2539, 0, 0.7133], ["Co", "2a", 0.3567, 0, 0.303], ["Ru", "2a", 0.9485, 0, 0.7113]], "relaxed_in": "r²SCAN", "starting_structure": "a calculated one from the Alexandria database"}, "values": {"filled_shells": {"La 5d": {"electrons_per_atom": 2.2, "centre_eV": -1.68, "lower_mark_eV": -2.9, "upper_mark_eV": -0.3}, "La 4f": {"electrons_per_atom": 0.2, "centre_eV": -1.6, "lower_mark_eV": -2.6, "upper_mark_eV": -0.4}, "Co 3d": {"electrons_per_atom": 8.0, "centre_eV": -1.88, "lower_mark_eV": -2.4, "upper_mark_eV": -1.3}, "Ru 4d": {"electrons_per_atom": 7.4, "centre_eV": -2.52, "lower_mark_eV": -3.1, "upper_mark_eV": -1.6}}, "states_at_the_fermi_level_per_eV_per_atom": 0.78, "mean_states_per_eV_per_atom_in_ranges_from_the_fermi_level": {"−1.5 to 0 eV": 0.86, "−0.3 to 0 eV": 0.75, "0 to 0.3 eV": 0.75, "0 to 1.5 eV": 1.36}, "shares_at_the_fermi_level_percent": {"La 5d": 67, "Co 3d": 7, "La 4f": 6, "Ru 4d": 2, "the rest": 18}, "states_at_the_fermi_level_per_eV_per_atom_of_its_element": {"La 5d": 0.78, "La 4f": 0.07, "Co 3d": 0.23, "Ru 4d": 0.17}}, "ground_state": {"method": "r²SCAN", "program": "our DFT code", "energy_above_hull_meV_per_atom": 145, "magnetic_order": "none"}, "repeats": [{"of": "the analysis of the shells", "report": ["Our own script projected VASP's r²SCAN states of our DFT code's structure on free atoms' orbitals, made orthogonal by Löwdin's method, so counts and shares are approximate.", "Filled states per atom, of the shells that this analysis covers, with their centre, and in brackets their mean energies around the 10% and the 90% mark: La 5d, 2.2 electrons at −1.68 eV (−2.94 to −0.27); La 4f, 0.2 electrons at −1.61 eV (−2.57 to −0.36); Co 3d, 8.0 electrons at −1.88 eV (−2.43 to −1.32); Ru 4d, 7.3 electrons at −2.52 eV (−3.05 to −1.57).", "Energies are from the Fermi level, and states are counted down to −12 eV, or −17 for La 5d. A shell may have gaps between its marks, and a little weight in a distant band can pull either one far out. The d shell of La is wide enough to take in part of its neighbours' states, so its count can be too high. The f shell of La is empty in the free atom, so what is counted in it is mixed in from other states, and depends much on the projection."]}, {"of": "the analysis of the Fermi level", "report": ["Our own script projected VASP's r²SCAN states of our DFT code's structure on free atoms' orbitals, made orthogonal by Löwdin's method, so counts and shares are approximate.", "States at the Fermi level, per eV and per atom of each element: La 5d 0.804, La 4f 0.076, Co 3d 0.232 and Ru 4d 0.169. So the states there are 67% La 5d, 6% La 4f, 7% Co 3d, 2% Ru 4d and 18% in other orbitals. The d shell of La is wide enough to take in part of its neighbours' states, so its share can be too high. The f shell of La is empty in the free atom, so its share depends much on the projection.", "All the states, of both spins, per eV and atom: 0.802 at the Fermi level. Below it they average 0.744 over 0.3 eV and 0.863 over 1.5 eV, and above it 0.742 and 1.350.", "Within 1.5 eV of the Fermi level, and averaged over about 0.1 eV, that density is highest (1.82) at the lower end of that range. It is lowest (0.66) at −0.25 eV."]}], "notes_on_the_results": {"notes": ["Within 1.5 eV of the Fermi level the density of states, per eV and atom and averaged over about 0.1 eV, is highest (1.79) at +1.25 eV. Within 1.5 eV of the Fermi level it is lowest (0.67) at −0.25 eV."]}, "run_times": {"this_property": ["Our DFT code, r²SCAN single point with density of states (12 atoms, 196 k-points, 1,352-point k-mesh for the density of states): 5.7 min on 16 vCPUs (Intel Xeon)."]}}